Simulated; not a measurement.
{"formula": "BaTiO3", "space_group": "P-3m1", "property": "refractive index and optical absorption", "method": {"name": "r²SCAN by independent particles, moved to HSE06's gap, without excitons, local fields, phonons or spin–orbit coupling", "program": "dft", "known_error": "In our tests on 54 crystals with direct gaps over 1.2 eV, it missed the refractive index measured below the gap by 3% on average, while Abbe numbers were about a quarter too high, and absorption near the edge was often only half the measured."}, "notes": ["The onsets share the error of HSE06's gap. In our tests on 25 oxides of early transition metals to which it gave 2 to 4 eV, HSE06 missed the measured gap, mostly an edge of absorption, by 0.4 eV on average, and was usually too wide.", "The remaining notes are on the crystal's structure and ground state.", "The crystal lies 35 meV per atom above another structure of this formula, a measured one (COD 9016624) in space group R3m.", "The gap in r²SCAN is typically 20 to 30% too narrow, by our tests."], "structure": {"cell": {"a": 5.717, "c": 11.769}, "sites": [["Ba", "1a", 0, 0, 0], ["Ba", "2d", "1/3", "2/3", 0.2137], ["Ba", "2d", "1/3", "2/3", 0.5915], ["Ti", "1b", 0, 0, 0.5], ["Ti", "2c", 0, 0, 0.2771], ["Ti", "2d", "1/3", "2/3", 0.9069], ["O", "3e", 0.5, 0, 0], ["O", "6i", 0.1508, 0.8492, 0.3933], ["O", "6i", 0.168, 0.832, 0.807]], "relaxed_in": "r²SCAN", "starting_structure": "a calculated one from the Alexandria database"}, "values": {"refractive_index_at_long_wavelengths": 2.22, "electronic_permittivity": 4.91, "refractive_index_at_589_nm": 2.3, "refractive_index_at_589_nm_by_polarisation": {"across c": 2.29, "along c": 2.33}, "birefringence_at_long_wavelengths": 0.039, "birefringence_at_589_nm": 0.044, "abbe_number": 19, "onset_of_direct_absorption_at_1_per_μm_eV": 3.53, "onset_above_band_gap_eV": 0.32, "onset_of_direct_absorption_at_10_per_μm_eV": 3.98, "direct_absorption_at_589_nm_per_μm": 0, "efficiency_of_an_ideal_solar_cell_0.5_μm_thick_by_direct_absorption_percent": 1.5}, "measured": ["Measured on BaTiO3 (P4mm): electronic permittivity 5.76 (approximate, square of visible refractive index 2.4).", "Measured on BaTiO3 (P4mm): electronic permittivity 5.76 (square of refractive index).", "Measured on BaTiO3 (P4mm): refractive index 2.365 (at 546 nm).", "Measured on BaTiO3 (tetragonal, P4mm): refractive index 2.437 (at 546 nm, in the basal plane, 298 K).", "Measured on BaTiO3 (phase not stated): refractive index 2.4 (single crystal, at 550 nm, along c, tetragonal 4mm).", "Measured on BaTiO3 (phase not stated): refractive index 2.4 (single crystal, at 589 nm, described as isotropic).", "Measured on BaTiO3 (P4mm): refractive index 2.49 (at 514 nm, in the basal plane).", "Measured on BaTiO3 (P4mm): refractive index 2.42 (at 514 nm, along c).", "Measured on BaTiO3 (P4mm): refractive index 2.4 (average index).", "Measured on BaTiO3 (P4mm): refractive index 2.4 (single crystal, at 633 nm, in the basal plane).", "Measured on BaTiO3 (tetragonal, P4mm): refractive index 2.36 (single crystal, along c, 293 K, undoped).", "Measured on BaTiO3 (P4mm): size of the birefringence 0.064 (single crystal, at 600 nm).", "Measured on BaTiO3 (phase not stated): size of the birefringence 0.061 (single crystal, at 546 nm, melt-grown, ferroelectric phase)."], "ground_state": {"method": "r²SCAN", "program": "dft", "energy_above_hull_meV_per_atom": 35, "magnetic_order": "none"}, "notes_on_the_results": {"notes": ["Every transition is moved up by 1.06 eV, which makes the least direct gap 3.21 eV, as in HSE06. That is also its band gap.", "The transition across r²SCAN's least direct gap, at Γ, is weak: its Kane energy 2|p|²/m is 0.08 eV, as a mean over polarisations (0.13 across c and 0.00 along c). That is summed over the 3 transitions within about 0.03 eV of the lowest. The first transition at that point whose mean Kane energy is 1 eV or more lies 1.39 eV higher.", "Direct absorption that is under 1 per μm, but can still matter in a thick piece, begins at the least direct gap of 3.21 eV.", "Some polarisation reaches 1 per μm at 3.51 eV, and at 3.60 eV all of them do, a spread of 0.09 eV. By axis, it is first reached at 3.60 eV across c and 3.51 eV along c.", "Up to 10 eV, the mean ε₂, smoothed by 0.1 eV, has peaks of 6.1 at 5.6 eV and 5.8 at 8.6 eV."]}, "run_times": {"this_property": ["HSE06 single point with band energies (25 atoms, 36 k-points, bands at 3 k-points): 39 s on 16 vCPUs (AMD EPYC).", "r²SCAN single point with independent-particle optics (25 atoms, 75 k-points, 223 bands, k·p interpolation between the k-points): 1.7 min on 4 vCPUs (AMD EPYC).", "r²SCAN single point with independent-particle optics (25 atoms, 75 k-points, 1 k-point for the optics, 86 empty bands): 30 s on 4 vCPUs (AMD EPYC).", "Together these used 19 vCPU-minutes."]}}